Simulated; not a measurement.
{"formula": "Ba8PtAu3", "space_group": "C222", "property": "electric field gradients and quadrupole couplings", "method": {"name": "r²SCAN", "program": "dft", "known_error": "These runs use's own PAW data, which differ from the ground state's."}, "notes": ["The gradients are for atoms at rest. Vzz is the tensor's principal value of largest size. A coupling is the size of eQVzz/h, for the isotope's tabulated quadrupole moment Q (Stone, IAEA, INDC(NDS)-0833, 2021). A site's number counts its element's sites in the structure's order.", "Spin–orbit coupling is left out, which can move the gradients at and beside Pt and Au. In our tests it moved some heavy elements' by next to nothing, and Bi's in Bi₂Se₃ by over half.", "We haven't compared a gradient at Pt with measurement, so the known error doesn't cover it."], "caution": "Some of these results are doubtful; see the notes after them.", "values": {"sites": {"Ba1": {"Vzz_1e21_V_per_m2": 5.91, "asymmetry": 0.74, "isotope": "137Ba", "quadrupole_coupling_size_MHz": 33.7, "highest_NQR_line_MHz": 18.3}, "Ba2": {"Vzz_1e21_V_per_m2": -6.35, "asymmetry": 0.77, "isotope": "137Ba", "quadrupole_coupling_size_MHz": 36.3, "highest_NQR_line_MHz": 19.9}, "Ba3": {"Vzz_1e21_V_per_m2": 1.02, "asymmetry": 0.44, "isotope": "137Ba", "quadrupole_coupling_size_MHz": 5.8, "highest_NQR_line_MHz": 2.99}, "Pt": {"Vzz_1e21_V_per_m2": -1.84, "asymmetry": 0.33}, "Au1": {"Vzz_1e21_V_per_m2": -1.86, "asymmetry": 0.92, "Vzz_axis": "along a", "isotope": "197Au", "quadrupole_coupling_size_MHz": 24.7, "highest_NQR_line_MHz": 14.0}, "Au2": {"Vzz_1e21_V_per_m2": -2.36, "asymmetry": 0.54, "Vzz_axis": "at 77° to its shortest bond (to Ba)", "isotope": "197Au", "quadrupole_coupling_size_MHz": 31.2, "highest_NQR_line_MHz": 16.4}}}, "structure": {"cell": {"a": 9.238, "b": 13.596, "c": 9.347}, "sites": [["Ba", "4g", 0, 0.2303, 0], ["Ba", "4h", 0, 0.2405, 0.5], ["Ba", "8l", 0.2356, 0.0099, 0.2404], ["Pt", "2a", 0, 0, 0], ["Au", "2d", 0, 0, 0.5], ["Au", "4k", 0.25, 0.25, 0.2502]], "relaxed_in": "r²SCAN", "starting_structure": "a calculated one from the Alexandria database"}, "ground_state": {"method": "r²SCAN", "program": "dft", "energy_above_hull_meV_per_atom": 0, "magnetic_order": "none"}, "notes_on_the_results": {"notes": ["At Au1, a coarser mesh of k-points changes the gradient by 17%.", "At Au2, a coarser mesh of k-points changes the gradient by 5%.", "By Löwdin's projections in the DFT code, Au1's d orbitals hold 9.69 electrons, and dxy + dx²−y² − (dxz + dyz)/2 − dz² is −0.01, with z along the axis of Vzz; Au2's d orbitals hold 9.70 electrons, and dxy + dx²−y² − (dxz + dyz)/2 − dz² is 0.00, with z along the axis of Vzz. These counts move charge from anions to cations, so they compare only between sites with like neighbours, and to about 0.03 electron. A positive imbalance makes Vzz more positive, but uneven p orbitals, which aren't counted, often outweigh it.", "The gradient at Pt is what is left of large parts that cancel.", "The gradient at Au1 and Au2 is less sure than the known error says. Those of linear gold(I) were 11 to 38% too small, and those of square-planar gold(III) up to 1.9 mm/s off, most of all where the measured one is near zero.", "At Ba1, Ba2, Ba3 and Pt, a coarser mesh of k-points may change the gradient by up to a quarter, or by 0.04 × 10²¹ V/m² where it is small.", "Where the asymmetry is near 1, Vzz's sign and axis say little."]}, "run_times": {"this_property": ["r²SCAN single point with electric field gradients (12 atoms, 360 k-points): 4.4 min on 4 vCPUs (Intel Xeon).", "r²SCAN single point with electric field gradients on a coarser k-mesh as a check (12 atoms, 180 k-points): 78 s on 4 vCPUs (Intel Xeon).", "r²SCAN single point (12 atoms, 180 k-points): 37 s on 16 vCPUs (AMD EPYC).", "Together these used 33 vCPU-minutes."]}}